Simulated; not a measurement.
{"title": "On CoCl₂(10-14) with one added CoCl₂ unit, one Co atom takes 1 CH₃ in exchange for the surface's halide", "sort": "ligand exchange", "process": "A model of a step in thermal atomic layer etching. Materials and reagents are varied systematically, so this pair needn't be a known or workable etch.", "surface": "CoCl₂(10-14) with one added CoCl₂ unit. The reacting atom is the added Co. As prepared it has 4 Cl as neighbours, of which 1 Cl is terminal. But the starting surface here is a rebuilt form that a search found, 0.15 eV below the prepared one in r²SCAN+rVV10, in which the Co atom has moved 2.9 Å and has 4 Cl as neighbours.", "notation": "Each energy is that of its equation's right side less the left, so it's negative where energy is released. What isn't in square brackets is a gas.", "series": [{"series": "On chlorides, heavier halides and chlorinated surfaces, a metal atom takes 1 CH₃ in exchange for the surface's halide", "what_changes": "the surface", "here": "CoCl₂(10-14) with one added CoCl₂ unit"}, {"series": "On CoCl₂(10-14) with one added CoCl₂ unit, one Co atom takes 1 of an anionic ligand in exchange for the surface's halide", "what_changes": "the ligand", "here": "CH₃"}, {"series": "On CoCl₂(10-14) with one added CoCl₂ unit, one Co atom takes one CH₃ after another", "what_changes": "their number", "here": 1}], "method": {"slab": "The slab was cut from the crystal, at r²SCAN+rVV10's lattice, as a stoichiometric and nonpolar one whose ending the learned potential PET-MAD chose. Both its sides were relaxed in r²SCAN+rVV10 before its lowest atoms were held. One formula unit was then put on top, in the lowest place that the potential found, as a model of a rough surface. Its ions start in high spin, all parallel. The searches for lower electronic states keep that order, and no Hubbard U is used. For this record DFT relaxed all but the 18 held atoms of the slab's 75 (Co₂₅Cl₅₀), in a periodic cell of 12.70 by 12.70 Å at 67° (1.49 nm²) that is 30 Å high.", "dft": "Plane-wave PAW DFT in our DFT code, with a cutoff of 570 eV (around which the plane waves fade out), the Γ point alone, Gaussian smearing of 0.02 eV and a dipole correction. Each gas is one molecule in a box, at the same cutoff. Structures were converged on r²SCAN+rVV10's own forces, to 0.03 eV/Å unless a doubt says otherwise, by our optimiser, in which a learned potential only chooses the next point. Each energy is then a single point with a search for lower electronic states, magnetic ones included. The values in HSE06-D3(BJ), rev-vdW-DF2, RPBE and ωB97M-V are such single points on r²SCAN+rVV10's structures, and not those methods' own minima or saddles. RPBE has no dispersion term, so can put a state that dispersion binds, as it does a large adsorbed molecule, far too high.", "search": "Each changed surface was searched with the potential PET-MAD-S 1.6, learned from r²SCAN without spin, with D3(BJ) added, in 288 to 480 relaxations from random starts, short hot dynamics, ligands placed anew and hops of anions. That potential was shown Mg in place of Co, and Zn for the reacting atom, and in a second search Co itself there, for low spin. The lowest forms were then annealed and ranked again by a second learned potential, for further starts. Only forms in which every ligand is whole and bonded to the reacting atom, and no other metal atom has moved by over 1.6 Å, were counted. Those counts include a deeper search, from new starts and with more moves of anions, for the surface without its Co atom and 2 Cl. The vacancy was also searched without the limit on moves, which gained 0.1 eV at most. More starts were then made from these states' forms and their relatives' (with other ligands, or more or fewer, on this slab or a like one), and most were first relaxed and ranked with a second learned potential. Such a start led DFT to the given form of [the starting surface]. This record's counts and times leave out that ranking, and the starts that weren't kept. Molecules' shapes and spins were searched with the learned potential OrbMol-v2. DFT relaxed the lowest one or few of each, and its own lowest is given. A lower form may exist.", "crystal": "The bulk crystal is CoCl₂ in the space group R-3m, relaxed in r²SCAN+rVV10, with a 7×7×7 mesh of k-points. It starts as a ferromagnet, and its largest moment in μB ends at 2.7 in HSE06-D3(BJ), 2.5 in RPBE, 2.5 in rev-vdW-DF2, 2.6 in r²SCAN+rVV10 and 2.7 in ωB97M-V."}, "known_errors": ["This sort missed our check against the temperatures at which chlorosilanes and TiCl₄ begin to etch fluoride powders, which tests only an order. Over 17 cases, the energy of an atom's whole removal from one flat face in r²SCAN+rVV10 put 28 of 38 like pairs (74%) in the measured order, where the mark was 75% and chance gives 50%. Those cases rest on seven slabs, and no other ligand or sort of surface was tested.", "A search with twice the effort and another seed led DFT to a form of one of the changed surfaces over 0.1 eV lower in 11 of 46 repeated cases (by up to 1.33 eV). Those repeats were made without any deeper search. On halides, slabs with 1.5 to 2.1 times the atoms changed 12 cases' energies by 0.076 eV on average (2.1% of their mean size), and by at most 0.22. VASP, on the same structures and where it found the same total moments, changed 26 cases' energies by 0.035 eV on average (1.3% of their mean size), and by at most 0.18. A finer k-mesh changed 24 cases' energies by 0.007 eV on average (0.2% of their mean size), and by at most 0.08.", "With two or more ligands on the atom, one search alone can miss a far lower form. ", "Molecules and crystals passed our check of the changes between like cases, against measured or tabulated enthalpies, which include the vibrations that these energies lack. r²SCAN+rVV10's mean errors, with their shares of the enthalpies' mean size, were 0.17 eV (5%) for 19 sublimations of halides, 0.10 eV (9%) for 13 gaseous dimers and adducts, 0.31 eV (33%) for 9 gas reactions that each exchange two to four F for Cl (half of it from InF₃ alone) and 0.33 eV (35%) for 4 reactions that form gaseous acetylacetonates. In the first two groups its values mostly lie above the enthalpies. On r²SCAN+rVV10's structures the four shares were 4, 8, 50 and 52% in HSE06-D3(BJ); 11, 10, 39 and 46% in rev-vdW-DF2; 43, 42, 41 and 53% in RPBE; 4, 5, 35 and 24% in ωB97M-V.", "Energies are electronic ones, extrapolated to no smearing, with no zero-point, thermal or entropy terms and no spin–orbit coupling. They hold for this slab and coverage, and the slab's size wasn't varied for this case.", "These are differences between minima. No barrier was calculated, nor any decomposition of the ligands, and each gas is the one written molecule, though some would condense or form larger ones."], "values": [{"quantity": "energy to take up the last ligand from its acid", "definition": "[the starting surface] + CH₄ → [the surface with 1 CH₃ on its Co atom and 1 Cl fewer] + HCl", "eV": {"r²SCAN+rVV10": 1.96, "HSE06-D3(BJ)": 1.79, "rev-vdW-DF2": 1.93, "RPBE": 1.72}, "agreement": "The 3 methods with dispersion agree on the sign, and span 0.17 eV, or 9% of r²SCAN+rVV10's value. RPBE, without dispersion, has the same sign as r²SCAN+rVV10."}, {"quantity": "energy for the atom to leave with its ligands", "definition": "[the surface with 1 CH₃ on its Co atom and 1 Cl fewer] → [the surface without its Co atom and 2 Cl] + CoCl(CH₃)", "eV": {"r²SCAN+rVV10": 1.56, "HSE06-D3(BJ)": 1.5, "rev-vdW-DF2": 1.4, "RPBE": 0.51}, "agreement": "The 3 methods with dispersion agree on the sign, and span 0.16 eV, or 10% of r²SCAN+rVV10's value. RPBE, without dispersion, has the same sign as r²SCAN+rVV10."}, {"quantity": "energy for the atom to leave as its plain halide", "definition": "[the starting surface] → [the surface without its Co atom and 2 Cl] + CoCl₂", "eV": {"r²SCAN+rVV10": 1.56, "HSE06-D3(BJ)": 1.38, "rev-vdW-DF2": 1.44, "RPBE": 0.37, "ωB97M-V": 1.33}, "agreement": "The 4 methods with dispersion agree on the sign, and span 0.23 eV, or 15% of r²SCAN+rVV10's value. RPBE, without dispersion, has the same sign as r²SCAN+rVV10."}, {"quantity": "energy of the whole removal from this site", "definition": "[the starting surface] + CH₄ → [the surface without its Co atom and 2 Cl] + CoCl(CH₃) + HCl", "eV": {"r²SCAN+rVV10": 3.51, "HSE06-D3(BJ)": 3.3, "rev-vdW-DF2": 3.33, "RPBE": 2.23, "ωB97M-V": 3.26}, "agreement": "The 4 methods with dispersion agree on the sign, and span 0.25 eV, or 7% of r²SCAN+rVV10's value. RPBE, without dispersion, has the same sign as r²SCAN+rVV10."}, {"quantity": "energy of the whole removal from the bulk crystal", "definition": "[one Co atom's share of the bulk crystal] + CH₄ → CoCl(CH₃) + HCl", "eV": {"r²SCAN+rVV10": 4.26, "HSE06-D3(BJ)": 4.27, "rev-vdW-DF2": 3.78, "RPBE": 2.63, "ωB97M-V": 4.3}, "agreement": "The 4 methods with dispersion agree on the sign, and span 0.52 eV, or 12% of r²SCAN+rVV10's value. RPBE, without dispersion, has the same sign as r²SCAN+rVV10."}], "notes": ["For the surface with 1 CH₃ on its Co atom and 1 Cl fewer, a form whose total moment is 2 μB smaller lies only 0.26 eV higher in r²SCAN+rVV10. The other methods didn't calculate it.", "With 1 CH₃, the Co atom has moved 2.9 Å from its place in the rebuilt surface.", "In RPBE and rev-vdW-DF2 a slab has next to no gap where r²SCAN+rVV10 gives it one, so those values are less sure.", "HSE06-D3(BJ)'s values are less sure, since the program warned of the starting surface, the surface with 1 CH₃ on its Co atom and 1 Cl fewer and the surface without its Co atom and 2 Cl (dispersion reference change).", "RPBE's values are less sure, since the program warned of the surface with 1 CH₃ on its Co atom and 1 Cl fewer (lower energy magnetic state)."], "states": {"about": "All of these are r²SCAN+rVV10's, unless a key names another method. An atom's number is its place in the cell, and a bonded neighbour is any atom within about 1.3 times the sum of the covalent radii. Atoms' moments are Hirshfeld's. A slab's gap and edges are those of the whole thin slab at its k-points, surface states and underside included, so they aren't the material's own. Where a molecule has no bound empty level, its LUMO is a state of its box. The dipole is the whole cell's, and is positive where its positive end is on top. Numbers differ from state to state. Positions are those of the reacting atom, its ligands and their bonded neighbours, or of the atoms around a vacancy, with the vacuum along +z.", "each": [{"state": "the starting surface", "formula": "Co₂₅Cl₅₀", "other_starts_relaxed_by_dft_lie_higher_by_eV": [0.15], "bonded_neighbours_Å": {"Co73": "Cl74 2.19, Cl75 2.19, Cl63 2.30, Cl45 2.39"}, "bonds_that_tie_it_to_the_surface_Å": {"Co73": [2.19, 2.19, 2.3, 2.39]}, "bader_charges_e": {"Co73": 1.1}, "moments_muB": {"cell": 75.0, "Co73": 2.51, "sizes on the other Co": "2.62 to 2.64"}, "gap_eV": {"r²SCAN+rVV10": 1.24, "HSE06-D3(BJ)": 3.71}, "band_edges_from_the_vacuum_eV": {"r²SCAN+rVV10": {"highest_filled": -6.59, "lowest_empty": -5.35}, "HSE06-D3(BJ)": {"highest_filled": -7.79, "lowest_empty": -4.08}}, "dipole_e_Å": -0.15, "positions_Å": "Cl45 9.24 -4.32 13.93; Cl63 7.39 -1.58 14.16; Co73 8.33 -3.00 15.70; Cl74 10.11 -1.91 16.36; Cl75 6.64 -4.23 16.36"}, {"state": "the surface with 1 CH₃ on its Co atom and 1 Cl fewer", "formula": "Co₂₅CH₃Cl₄₉", "other_starts_relaxed_by_dft_lie_higher_by_eV": [0.0, 0.0, 0.1, 0.26, 0.62, 0.62], "bonded_neighbours_Å": {"Co72": "C75 1.94, Cl73 2.30, Cl62 2.45, Cl61 2.45"}, "bonds_that_tie_it_to_the_surface_Å": {"Co72": [2.3, 2.45, 2.45]}, "ligands'_bonds_to_metal_atoms_Å": ["CH₃: C75–Co72 1.94"], "rise_from_its_starting_place_Å": -0.13, "bader_charges_e": {"Co72": 1.02, "C75": -0.34, "sum over the ligands": -0.36}, "moments_muB": {"cell": 75.0, "Co72": 2.62, "sizes on the other Co": "2.62 to 2.64"}, "gap_eV": {"r²SCAN+rVV10": 0.6, "HSE06-D3(BJ)": 2.57}, "band_edges_from_the_vacuum_eV": {"r²SCAN+rVV10": {"highest_filled": -5.94, "lowest_empty": -5.34}, "HSE06-D3(BJ)": {"highest_filled": -6.61, "lowest_empty": -4.04}}, "dipole_e_Å": -0.19, "positions_Å": "Cl61 10.24 0.48 13.91; Cl62 7.33 -1.45 13.91; Co72 8.53 -0.11 15.57; Cl73 9.75 -1.94 16.26; C75 7.66 1.21 16.70; H76 7.16 1.96 16.08; H77 6.92 0.71 17.33; H78 8.40 1.70 17.33"}, {"state": "CH₄", "formula": "CH₄", "bonded_neighbours_Å": {"H1": "C2 1.09"}, "bader_charges_e": {"H1": -0.01, "C2": 0.02}}, {"state": "HCl", "formula": "HCl", "bonded_neighbours_Å": {"H1": "Cl2 1.28"}, "bader_charges_e": {"H1": 0.29, "Cl2": -0.29}}, {"state": "the surface without its Co atom and 2 Cl", "formula": "Co₂₄Cl₄₈", "other_starts_relaxed_by_dft_lie_higher_by_eV": [1.27], "bonded_neighbours_Å": {"Cl62": "Co15 2.32, Co17 2.32", "Cl45": "Co7 2.42, Co17 2.49, Co15 2.49", "Co17": "Cl62 2.32, Cl63 2.32, Cl47 2.35, Cl49 2.49, Cl45 2.49", "Co15": "Cl62 2.32, Cl72 2.32, Cl44 2.35, Cl60 2.49, Cl45 2.49", "Cl72": "Co10 2.32, Co15 2.32", "Co10": "Cl61 2.32, Cl72 2.32, Cl58 2.35, Cl60 2.49, Cl59 2.49"}, "moments_muB": {"cell": 72.0, "sizes on the other Co": "2.62 to 2.64"}, "gap_eV": {"r²SCAN+rVV10": 1.56, "HSE06-D3(BJ)": 3.9}, "dipole_e_Å": 0.01, "positions_Å": "Co10 17.50 11.90 13.64; Co15 14.56 9.95 13.64; Co17 11.62 8.00 13.64; Cl45 14.06 7.51 13.74; Cl62 12.31 10.15 14.15; Cl72 15.25 12.10 14.15"}, {"state": "CoCl(CH₃)", "formula": "CoCH₃Cl", "other_starts_relaxed_by_dft_lie_higher_by_eV": [0.07], "bonded_neighbours_Å": {"Co1": "C3 1.92, Cl2 2.09"}, "bader_charges_e": {"Co1": 0.93, "Cl2": -0.59, "C3": -0.37}, "moments_muB": {"molecule": 3.0, "Co1": 2.68, "Cl2": 0.19}, "homo_lumo_gap_eV": {"r²SCAN+rVV10": 1.79, "HSE06-D3(BJ)": 3.9}, "positions_Å": "Co1 7.75 7.12 7.77; Cl2 7.52 6.50 5.79; C3 8.25 8.46 9.06; H4 7.38 8.66 9.70; H5 9.06 8.06 9.67; H6 8.57 9.39 8.59"}, {"state": "CoCl₂", "formula": "CoCl₂", "bonded_neighbours_Å": {"Co1": "Cl2 2.06, Cl3 2.06"}, "bader_charges_e": {"Co1": 1.06, "Cl3": -0.53}, "moments_muB": {"molecule": 3.0, "Co1": 2.58, "Cl2": 0.21, "Cl3": 0.21}}]}, "run_times": ["r²SCAN+rVV10 relaxation in our DFT code, with the learned potential PET-MAD choosing the steps, 14 runs (72 to 78 atoms): 349 to 1,624 s each on 16 vCPUs (AMD EPYC, AMD EPYC 9755, Intel Xeon).", "r²SCAN+rVV10 single point in our DFT code, with a search for lower electronic states, 14 runs (72 to 78 atoms): 265 to 1,628 s each on 16 vCPUs (AMD EPYC, AMD EPYC 9755, Intel Xeon, Intel Xeon 6975P-C).", "search for low forms with the learned potential PET-MAD and D3(BJ), 6 runs (72 to 78 atoms): 427 to 1,332 s each on 16 vCPUs (AMD EPYC, Intel Xeon).", "search for low forms with the learned potential PET-MAD and D3(BJ) (75 atoms): 936 s on 32 vCPUs (AMD EPYC).", "rev-vdW-DF2 single point in our DFT code, with a search for lower electronic states, 4 runs (72 to 78 atoms): 110 to 862 s each on 16 vCPUs (AMD EPYC, AMD EPYC 9755, Intel Xeon).", "RPBE single point in our DFT code, with a search for lower electronic states, 4 runs (72 to 78 atoms): 76 to 954 s each on 16 vCPUs (AMD EPYC, AMD EPYC 9755, Intel Xeon).", "HSE06-D3(BJ) single point in our DFT code, with a search for lower electronic states, 3 runs (72 to 75 atoms): 45 to 46 s each on one H100.", "ωB97M-V single point in our DFT code, with a search for lower electronic states, 2 runs (72 to 75 atoms): 138 to 149 s each on one H100.", "anneals by molecular dynamics, and relaxations with a learned potential, and not DFT, 3 runs (72 to 78 atoms): 70 to 110 s each on one shared H100.", "HSE06-D3(BJ) single point in our DFT code, with a search for lower electronic states (78 atoms): 2,699 s on 16 vCPUs (Intel Xeon).", "search for a molecule's low forms with the learned potential OrbMol-v2, 4 runs (2 to 6 atoms): 9 to 16 s each on 8 vCPUs (AMD EPYC, Intel Xeon).", "r²SCAN+rVV10 relaxation of a molecule in our DFT code, with the learned potential OrbMol-v2 choosing the steps, 5 runs (2 to 6 atoms): 12 to 374 s each on 16 vCPUs (AMD EPYC).", "r²SCAN+rVV10 single point of a molecule in our DFT code, with a search for lower electronic states, 5 runs (2 to 6 atoms): 34 to 150 s each on 8 vCPUs (AMD EPYC).", "rev-vdW-DF2 single point of a molecule in our DFT code, with a search for lower electronic states, 4 runs (2 to 6 atoms): 21 to 65 s each on 8 vCPUs (AMD EPYC).", "RPBE single point of a molecule in our DFT code, with a search for lower electronic states, 4 runs (2 to 6 atoms): 9 to 38 s each on 8 vCPUs (AMD EPYC).", "HSE06-D3(BJ) single point of a molecule in our DFT code, with a search for lower electronic states, 2 runs (2 to 5 atoms): 17 to 21 s each on 8 vCPUs (AMD EPYC).", "ωB97M-V single point of a molecule in our DFT code, with a search for lower electronic states, 2 runs (2 to 5 atoms): 60 to 72 s each on 8 vCPUs (AMD EPYC).", "ωB97M-V single point in our DFT code, with a search for lower electronic states (72 atoms): 126 s on one H200.", "HSE06-D3(BJ) single point of a molecule in our DFT code, with a search for lower electronic states, 2 runs (3 to 6 atoms): 17 to 19 s each on one H200.", "ωB97M-V single point of a molecule in our DFT code, with a search for lower electronic states (6 atoms): 31 s on one H100.", "ωB97M-V single point of a molecule in our DFT code, with a search for lower electronic states (3 atoms): 27 s on one H200.", "r²SCAN+rVV10 single point of the bulk crystal in our DFT code, with a search for lower electronic states (3 atoms): 8 s on 16 vCPUs (AMD EPYC).", "rev-vdW-DF2 single point of the bulk crystal in our DFT code, with a search for lower electronic states (3 atoms): 6 s on 16 vCPUs (AMD EPYC).", "RPBE single point of the bulk crystal in our DFT code, with a search for lower electronic states (3 atoms): 6 s on 16 vCPUs (AMD EPYC).", "HSE06-D3(BJ) single point of the bulk crystal in our DFT code, with a search for lower electronic states (3 atoms): 100 s on 16 vCPUs (AMD EPYC).", "ωB97M-V single point of the bulk crystal in our DFT code, with a search for lower electronic states (3 atoms): 30 s on one H200."]}